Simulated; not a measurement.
{"formula": "Na2PdO2", "space_group": "Immm", "property": "point defect", "of": {"defect": "Na vacancy"}, "method": {"name": "HSE06 supercell at one k-point, with the atoms held where r²SCAN left them after a search in PBEsol, and corrected for its size", "program": "VASP 6.6.1, with our DFT code for the band gap and the permittivities, and pydefect 0.10.1 for the correction", "known_error": "This sort of defect wasn't checked systematically, but donors' levels deeper than 0.1 eV were 0.3 eV from measured ones on average, and anion vacancies' 0.5 eV; it binds localised holes less deeply than our study in r²SCAN, by up to 2 eV in the widest gaps."}, "notes": ["Charges from +1 to −1 were calculated, in a supercell of 60 atoms whose images lie 9.5 Å apart. There, at one mean-value k-point, away from Γ, VASP relaxed seven defect structures with PBEsol, and then, with r²SCAN, the best at each charge that the defect held. A relaxation stops, often at its first step in the second functional, once it is predicted to gain under 4 meV more in the first or 8 meV in the second, and that gain is counted. One that runs out of steps may have up to 50 meV left. The size correction (after Kumagai and Oba) uses a static permittivity of 5.4 to 10.6 by axis.", "In such a compound of Pd, HSE06's gap may be too wide as well as too narrow, and the levels' depths err with it.", "The remaining notes are on the crystal's structure and ground state.", "In our tests on compounds of Rh, Ir, Pd, Pt or Au with oxygen or a halogen, the gap in r²SCAN was typically 30 to 50% narrower than HSE06's, which may itself be too wide."], "caution": "Some of these results are doubtful; see the notes after them.", "values": {"host_band_gap_eV": 3.11, "stable_charges": [0, -1], "further_charges_may_be_stable": true, "transition_levels": [{"charges": "0/-1", "above_valence_band_eV": 0.59, "below_conduction_band_eV": 2.52}]}, "structure": {"cell": {"a": 3.071, "b": 4.549, "c": 9.63}, "sites": [["Na", "4i", 0, 0, 0.3201], ["Pd", "2a", 0, 0, 0], ["O", "4j", 0.5, 0, 0.14]], "relaxed_in": "r²SCAN", "starting_structure": "a calculated one, made by putting other elements into a structure from the Materials Project or the Crystallography Open Database and relaxing it with the learned potential PET-OMat"}, "ground_state": {"method": "r²SCAN", "program": "our DFT code", "energy_above_hull_meV_per_atom": 0, "magnetic_order": "none"}, "notes_on_the_results": {"notes": ["VASP then ran HSE06 on two of the defect's structures and on the perfect cell, with the atoms held. Those are the states that were stable in r²SCAN or might become so, and the hybrid hasn't tested any other charge. The valence-band top is the perfect cell's highest level, moved by r²SCAN's step from its k-point to the true top, and the gap of 3.1 eV is HSE06's by our DFT code.", "As the Fermi level rises through the gap, the defect's charge goes from 0 to −1. (0/−1) lies 0.59 eV above the valence-band top and 2.52 eV below the conduction-band bottom. No positive state was found to be stable in the gap (but no starting structure put a second hole into the first one's distortion).", "Counting from the valence-band top, the study from r²SCAN's energies, in the same gap, has (0/−1) at 0.79 eV. That study's energy at a charge of 0 isn't plain r²SCAN's, whose self-interaction tends to spread a carrier. The trapped hole's energy is taken from its orbital, as calculated in the same structure without that carrier.", "At a charge of −1, its 4 nearest O (at first 2.31 Å away) move about 0.15 Å outwards. At a charge of 0, with one unpaired electron and 70% of the atoms' spin on one O and two Pd, its 4 nearest O (at first 2.31 Å away) move about 0.1 Å outwards.", "At a charge of 0 a carrier has a wide orbital, which in so small a cell gains up to 0.16 eV too much by exchange with itself, so it may be bound that much less. With self-interaction taken out, the study in r²SCAN traps a hole 0.79 eV from the valence-band top, at a charge of 0. Methods can differ by half an eV or more on such a carrier, even on one structure."]}, "run_times": {"this_property": ["Our DFT code, r²SCAN single point (5 atoms, 135 k-points): 7 s on 4 vCPUs (Intel Xeon).", "Our DFT code, HSE06 single point with band energies (5 atoms, 135 k-points, bands at 7 k-points): 34 s on 16 vCPUs (Intel Xeon).", "Our DFT code, r²SCAN single point with band energies (5 atoms, 384 k-points, bands at 4 k-points): 8 s on 4 vCPUs (Intel Xeon).", "Our DFT code, r²SCAN DFPT Γ-point phonons, permittivity and Born charges with their ground state (5 atoms, 240 k-points, further k-points of its own for the field's response): 12 s on 16 vCPUs (Intel Xeon).", "pydefect, finite-size charge corrections, 14 runs: 2 to 3 s each on 4 vCPUs, summing to 29 s.", "Its runs, timed or not, include those on the perfect crystal, and the semilocal search for the defect's structures."]}}